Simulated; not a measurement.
{"what": "The least recoil energy that knocks Cu off a surface, as in sputtering and in the ion step of plasma atomic layer etching", "surface": "bare Cu(111), then modified (added O: 1 in the cell, or 1.5 per nm²)", "kick": "It's given to the Cu atom, along the outward normal.", "series": "Other records change the material, its ending, the modifier, its coverage, the kicked atoms or the angle.", "method": "Born–Oppenheimer molecular dynamics in plane-wave PAW DFT, with r²SCAN in VASP, a cutoff of 400 eV and no dipole correction. It has a shifted 2×2 mesh, Gaussian smearing of 0.2 eV, whose free energy it follows, and the PAW files Cu and O.", "search": "The kicked atoms are given one common velocity, and the rest start still, at 0 K. Velocity Verlet moves them on VASP's forces, with no thermostat and a time step that keeps each move under about 0.1 Å. As bonds stretch, the electrons are solved again from spin-polarised starts, and a lower state is taken. A trial near the threshold then goes back to about where that state became the lower. The energy that it still gains is added to the outward motion of the kicked atoms and their ligands. A trial ends once the leading atom has turned back, or has come clear, with whatever it carries, by 2.5 Å more than the covalent radii's sum and at least 4 Å, or by 0.8 Å less once it's over the whole slab and pulled by under 0.2 eV/Å. One that does neither in 1.6 ps or 700 steps, or that nears the slab's next image, counts as not leaving. One that is clear counts as leaving if it has energy to spare. That is its kinetic energy along the normal, less the binding that remains and the numerical drift of the total energy, of which a hot molecule, or one with atoms that weren't kicked, is charged only its rise's share. The binding comes from the slab and the fragment calculated apart, each neutral and as it stands. Kicks are tried until one that takes it off and one that doesn't lie within 6%. That assumes that a stronger kick never does less, which can fail where the atom runs into others or can take them with it. Where that seemed likely, a weaker kick was tried too.", "limits": "This is one site and one direction, and counts only the first flight. What leaves is taken to be neutral, and the electrons stay in their lowest state that was found. Their total spin is free to change, which a real flight may be too quick for, and would then cost more. There are no vibrations, which would spread the threshold, and no spin–orbit coupling, which would lower it for a heavy open-shell atom. It isn't the ion energy at which sputtering begins, since an ion passes on only part of its energy, and that has to be turned outwards.", "check_against_measurements": "Three thresholds in r²SCAN were checked against electron-beam damage. A threshold's largest part is the energy to free an atom, which was checked by 24 elements' cohesive energies, without zero-point or spin–orbit terms. In r²SCAN those are a mean of 0.36 eV (6%) off, and the differences between elements 0.51 eV (25%), of which 94% have the right sign. The three thresholds meet the marks that were set beforehand, but those differences miss theirs, of 20%, so a comparison between elemental solids is rough. Cu's own cohesive energy is 3.86 eV, 10.7% over the measured one (Kittel, 2005). Its bonds to other elements weren't checked.", "slab": "Cu₆₀O, over 66 Å². The slab was cut from the bulk crystal, with 5 atomic layers. The lowest 2 are held at the bulk's places. The modified layer is the lowest, in r²SCAN+rVV10 in our DFT code, of those that learned potentials proposed after 6,009 trial structures. A plasma leaves a layer that is less ordered, and often thicker. Its lattice is r²SCAN+rVV10's, from our DFT code. Its free atoms were relaxed in r²SCAN in VASP, to a largest force of 0.02 eV/Å.", "threshold_in_r²SCAN": {"eV": 6.08, "between_eV": [5.918, 6.243], "found": "as the middle of those two kicks, to within 2.7%", "the_Cu_leaves_just_above_it_as": "Cu", "ratio_to_the_frozen_removal_energy": 1.17}, "the_kicked_atoms": {"about": "In r²SCAN, before the kick. Bonds are judged by distance, up to 1.25 times the covalent radii's sum, but none is counted between a compound's cations, and only one for an H on a non-metal. Bader's charges scatter by about 0.1 e between like atoms.", "kicked_mass_Da": 63.5, "depth_of_the_Cu_under_the_highest_atom_Å": 1.09, "bonds_to_the_rest_Å": {"Cu–Cu": [2.47, 2.47, 2.51, 2.54, 2.54, 2.59, 2.59, 2.65, 2.65], "Cu–O": [1.88]}, "in_the_way": "Going straight, a kicked Cu would pass 1.54 Å from O 60. They're 1.88 Å apart at rest, and their covalent radii sum to 1.98. So it probably has to squeeze past, and the threshold may not be a measure of its bonds alone.", "Bader_charges_e": {"the_kicked_Cu": 0.24, "mean_of_the_atoms_that_hold_it": {"Cu": 0.06, "O": -0.99}}}, "frozen_removal_energy": {"about": "The energy to take the kicked atoms far away with every atom frozen, theirs and the slab's, as single points on the r²SCAN structure. The slab and the free atoms are each neutral, and each the lowest that a few starting spins led to. The other methods start from r²SCAN's electronic states, and only rVV10 has long-range dispersion. Nothing relaxes, so it's more than a desorption energy.", "eV": {"r²SCAN": 5.18, "r²SCAN+rVV10": 5.47, "PBEsol": 5.41, "RPBE": 3.86}, "the_methods": "agree that it costs energy", "spread_eV": 1.61, "spread_%_of_r²SCAN's": 31.1, "moments_in_r²SCAN_μB": {"free Cu": 1, "the slab that is left": 0.0}}, "trials_in_r²SCAN": [{"kick_eV": 5.918, "outcome": "the Cu turned back", "after_fs": 176, "steps_calculated": 64, "highest_rise_Å": 3.64, "drift_of_the_total_energy_%_of_the_kick": -1.1}, {"kick_eV": 6.243, "outcome": "Cu leaves", "after_fs": 195, "steps_calculated": 71, "highest_rise_Å": 4.34, "kinetic_energy_along_the_normal_eV": 0.19, "binding_that_remains_eV": 0.12, "spare_eV": 0.14, "gained_by_changes_of_spin_state_eV": 0.04, "drift_of_the_total_energy_%_of_the_kick": -1.1}, {"kick_eV": 6.683, "outcome": "Cu leaves", "after_fs": 160, "steps_calculated": 64, "highest_rise_Å": 4.51, "kinetic_energy_along_the_normal_eV": 0.91, "binding_that_remains_eV": 0.11, "spare_eV": 0.87, "gained_by_changes_of_spin_state_eV": 0.03, "drift_of_the_total_energy_%_of_the_kick": -1.1}, {"kick_eV": 7.546, "outcome": "Cu leaves", "after_fs": 132, "steps_calculated": 53, "highest_rise_Å": 4.52, "kinetic_energy_along_the_normal_eV": 2.07, "binding_that_remains_eV": 0.11, "spare_eV": 2.0, "gained_by_changes_of_spin_state_eV": 0.11, "drift_of_the_total_energy_%_of_the_kick": -0.5}], "the_slowest_flight_that_left": {"about": "In r²SCAN, after the kick of 6.243 eV. The rise, the kinetic energy and the pull are along the normal, for the centre of mass of the kicked atoms with any ligands that hung on them, less any that have broken away. Their moment is that within the PAW spheres, which hold only part of it.", "columns": ["fs", "rise_Å", "kinetic_energy_eV", "the_cell's_potential_energy_eV", "pull_back_eV_per_Å", "moment_μB"], "rows": [[13.57, 0.58, 5.51, 0.47, 1.66, 0.0], [24.73, 1.02, 4.95, 0.7, 1.09, 0.0], [38.92, 1.55, 4.22, 1.74, 1.62, 0.0], [54.69, 2.08, 3.27, 2.78, 1.89, 0.0], [69.46, 2.52, 2.48, 3.51, 1.7, 0.0], [90.45, 3.04, 1.63, 4.2, 1.62, 0.0], [114.45, 3.5, 0.88, 4.82, 1.7, 0.0], [156.45, 4.01, 0.29, 5.25, 0.5, 0.26]], "hardest_pull_eV_per_Å": 1.89, "at_a_rise_of_Å": 2.08, "as_Cu_comes_clear": {"angle_from_the_normal_deg": 41, "kinetic_energy_of_its_sideways_motion_eV": 0.14, "kinetic_energy_of_the_slab_eV": 0.34, "largest_move_of_an_atom_of_the_slab_Å": 1.05}}, "least_energy_of_a_particle_that_could_give_the_kick": {"about": "By the kinematics of one elastic head-on collision, from the r²SCAN threshold. They hold only for one direct hit from behind the atom, as by an electron that has crossed a thin foil, and aren't thresholds for a plasma's ions.", "an_ion_eV": {"He": 27.3, "Ne": 8.31, "Ar": 6.41, "Kr": 6.2, "Xe": 6.92}, "an_electron_keV": 153.0}, "tests_of_the_method": {"The frozen removal energy in r²SCAN on a shifted 4×4 mesh": {"eV": 5.25, "difference_eV": 0.08, "difference_%": 1.5}}, "structure": {"about": "In Å, with atoms counted from 0.", "cell": [[8.721, 0.0, 0.0], [-4.36, 7.553, 0.0], [0.0, 0.0, 23.3]], "symbols": ["Cu", "Cu", "Cu", "Cu", "Cu", "Cu", "Cu", "Cu", "Cu", "Cu", "Cu", "Cu", "Cu", "Cu", "Cu", "Cu", "Cu", "Cu", "Cu", "Cu", "Cu", "Cu", "Cu", "Cu", "Cu", "Cu", "Cu", "Cu", "Cu", "Cu", "Cu", "Cu", "Cu", "Cu", "Cu", "Cu", "Cu", "Cu", "Cu", "Cu", "Cu", "Cu", "Cu", "Cu", "Cu", "Cu", "Cu", "Cu", "Cu", "Cu", "Cu", "Cu", "Cu", "Cu", "Cu", "Cu", "Cu", "Cu", "Cu", "Cu", "O"], "positions": [[-1.454, 2.518, 2.0], [-1.454, 5.035, 2.0], [-3.634, 6.294, 2.0], [0.727, 1.259, 2.0], [0.727, 3.776, 2.0], [2.907, 0.0, 2.0], [2.907, 2.518, 2.0], [2.907, 5.035, 2.0], [0.727, 6.294, 2.0], [5.087, 1.259, 2.0], [5.087, 3.776, 2.0], [7.267, 0.0, 2.0], [-0.727, 1.259, 4.056], [-0.727, 3.776, 4.056], [-2.907, 5.035, 4.056], [1.454, 0.0, 4.056], [1.454, 2.518, 4.056], [-0.727, 6.294, 4.056], [3.634, 1.259, 4.056], [3.634, 3.776, 4.056], [1.454, 5.035, 4.056], [5.814, 0.0, 4.056], [5.814, 2.518, 4.056], [3.634, 6.294, 4.056], [-0.002, -0.001, 6.108], [-0.002, 2.515, 6.113], [-2.178, 3.772, 6.108], [-2.178, 6.288, 6.112], [2.175, 1.258, 6.108], [-0.002, 5.031, 6.109], [4.36, -0.001, 6.112], [4.354, 2.517, 6.112], [2.178, 3.773, 6.109], [2.181, 6.296, 6.113], [6.541, 1.257, 6.108], [4.36, 5.034, 6.112], [-3.635, 6.297, 8.154], [0.722, 1.261, 8.172], [-1.449, 2.514, 8.172], [-1.45, 5.018, 8.176], [2.903, 0.002, 8.152], [0.721, 3.767, 8.171], [0.721, 6.286, 8.148], [5.091, 1.259, 8.154], [2.89, 2.512, 8.176], [2.903, 5.026, 8.148], [7.273, 0.011, 8.176], [5.091, 3.774, 8.152], [-2.921, 5.039, 10.191], [1.464, -0.024, 10.185], [-0.768, 1.187, 10.285], [-0.771, 3.839, 10.293], [-0.734, 6.303, 10.189], [1.53, 2.511, 10.293], [1.462, 5.05, 10.179], [5.797, -0.014, 10.188], [3.644, 1.249, 10.191], [3.645, 3.774, 10.189], [3.629, 6.272, 10.188], [5.787, 2.515, 10.185], [-0.001, 2.517, 11.377]], "held_atoms": [0, 1, 2, 3, 4, 5, 6, 7, 8, 9, 10, 11, 12, 13, 14, 15, 16, 17, 18, 19, 20, 21, 22, 23], "kicked_atoms": [50], "direction_of_the_kick": [0, 0, 1], "moves_of_over_0.2_Å_by_the_end_of_the_trial_at_6.243_eV": {"Cu 41": [0.0, 0.01, 0.21], "Cu 50": [0.16, 0.27, 4.34], "Cu 51": [-0.03, -0.18, 0.35], "Cu 53": [-0.14, -0.11, 0.35], "O 60": [-0.45, -0.78, -0.54]}}, "run_times": ["r²SCAN relaxation in VASP (61 atoms): 1,377 s on 32 vCPUs (AMD EPYC).", "single point in VASP (r²SCAN), 7 runs (60 to 61 atoms): 208 to 1,589 s each on 32 vCPUs (AMD EPYC, Intel Xeon).", "single points of a free atom or molecule in VASP, in several spin states (r²SCAN) (1 atoms): 79 s on 16 vCPUs (AMD EPYC).", "a leg of a r²SCAN trajectory in VASP, 11 runs (61 atoms): 690 to 5,130 s each on 32 vCPUs (AMD EPYC, Intel Xeon).", "single points in VASP (r²SCAN, r²SCAN+rVV10, PBEsol, RPBE), 2 runs (60 to 61 atoms): 403 to 553 s each on 32 vCPUs (AMD EPYC).", "single points of a free atom or molecule in VASP, in several spin states (r²SCAN, r²SCAN+rVV10, PBEsol, RPBE) (1 atoms): 105 s on 16 vCPUs (AMD EPYC).", "r²SCAN single point in VASP, with Bader's charges by critic2 (61 atoms): 239 s on 32 vCPUs (AMD EPYC)."]}